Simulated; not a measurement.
{"formula": "Pt3Zn7", "space_group": "C2/m", "property": "plasma frequency and Fermi velocity", "method": {"name": "r²SCAN", "program": "The DFT code and BoltzTraP2 26.3.1", "known_error": "In our tests on 28 metals, its plasma frequencies missed the measured ones by 13% in the median and were mostly too high, most of all in the magnets Fe and FeSn, at 1.7 and 2.6 times the measured."}, "notes": ["BoltzTraP2 interpolated the bands from 3128 irreducible k-points. The sums over the Fermi surface are at 300 K, without spin–orbit coupling. The plasma frequency is Drude's, unscreened. All electrons are taken to have one mean free path λ, which isn't calculated. Correlations that make electrons heavier are left out."], "structure": {"cell": {"a": 13.905, "b": 3.858, "c": 5.387, "beta": 102.83}, "sites": [["Pt", "2a", 0, 0, 0], ["Pt", "4i", 0.1934, 0, 0.6232], ["Zn", "2c", 0, 0, 0.5], ["Zn", "4i", 0.2004, 0, 0.1178], ["Zn", "4i", 0.3944, 0, 0.6914], ["Zn", "4i", 0.4029, 0, 0.1963]], "relaxed_in": "r²SCAN", "starting_structure": "a calculated one from the Alexandria database"}, "values": {"plasma_frequency_eV": 6.83, "rms_fermi_velocity_1e5_m_per_s": 9.29, "resistivity_times_mean_free_path_1e-16_ohm_m2": 10.3, "lowest_plasma_frequency_eV": 6.37, "highest_plasma_frequency_eV": 7.12, "resistivity_times_mean_free_path_along_best_axis_1e-16_ohm_m2": 9.55, "resistivity_times_mean_free_path_along_worst_axis_1e-16_ohm_m2": 11.7}, "ground_state": {"method": "r²SCAN", "program": "dft", "energy_above_hull_meV_per_atom": 39, "magnetic_order": "none"}, "notes_on_the_results": {"notes": ["The plasma frequency is 7.12 eV along c, 6.99 along b and 6.37 normal to the bc plane, with a root mean square of 6.83. On their own k-mesh, these sums have 0.29 states per eV and atom at the Fermi level.", "The resistivity times λ is 9.55 × 10⁻¹⁶ Ω m² along c, 9.85 along b and 11.7 normal to the bc plane, with a harmonic mean of 10.3."]}, "run_times": {"this_property": ["r²SCAN single point with band energies, 8 runs (10 atoms, 360 k-points): from 11 s (bands at 164 k-points) to 37 s (bands at 1,564 k-points) on 16 vCPUs, summing to 2.8 min.", "BoltzTraP2, band interpolation and Boltzmann transport, 4 runs (10 atoms, 6 bands): from 12 s (164 irreducible k-points) to 74 s (3,128 irreducible k-points) on 4 vCPUs (AMD EPYC), summing to 2.0 min.", "Together these used 52 vCPU-minutes."]}}